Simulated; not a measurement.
{"title": "HF breaking the last Ge–Ge back bond of (*Ge)GeHF₂, with H₂O as the proton's relay, on Ge(111), with one H on each top Ge atom", "sort": "cleavage of the last back bond", "process": "chemical etching, by neutral molecules or atoms in a vacuum, with no ions, light or solvent", "equation": "(*Ge)GeHF₂ + HF(g) + H₂O(g) → *GeH + GeHF₃(g) + H₂O(g)", "notation": "A star marks an atom that is bound to the rest of the solid, a dot a dangling bond, and (g) one molecule or atom in the gas.", "surface": "Ge(111), with one H on each top Ge atom. In place of one H, a further Ge atom with H, F and F was bound to the surface.", "molecules": ["HF, hydrogen fluoride", "H₂O, water"], "series": [{"series": "A molecule breaks one of a surface atom's bonds (the etchant: HF; the surface: Ge(111), with one H on each top Ge atom; the site: 1; the bond: to *Ge (a back bond); the atom's end groups: HF₂; the atom's bonds to the solid: 1; the added atom: Ge)", "what_changes": "the proton's relay", "here": "H₂O"}, {"series": "A molecule breaks one of a surface atom's bonds (the etchant: HF; the proton's relay: H₂O; the surface: Ge(111), with one H on each top Ge atom; the site: 1; the bond: to *Ge (a back bond); the atom's bonds to the solid: 1; the added atom: Ge)", "what_changes": "the atom's end groups", "here": "HF₂"}], "method": {"slab": "The slab was cut from the bulk crystal, with 3 bilayers and an H-capped back. The lowest bilayer and its H are held. For this record DFT relaxed all but the 27 held atoms of the slab's 75 (Ge₅₅H₁₈F₂), in a periodic cell of 12.00 by 12.00 Å at 120° (1.25 nm²) that is 27.5 Å high. The cell's sides and the held atoms' places were set beforehand, with our DFT code, another plane-wave PAW code.", "dft": "Plane-wave PAW DFT in VASP 6.6.1, with a cutoff of 500 eV, a 2×2 mesh of k-points shifted from Γ by 0.5 and 0.5 of a step, Gaussian smearing of 0.01 eV and a dipole correction. Each gas is one molecule in a box, at the same cutoff. The PAW datasets are VASP's F_GW_new, Ge_GW, Ge_d, H_GW and O_GW_new, whose projectors are applied in real space on slabs. Of an element's two, the one with the d shell as valence is for its atoms in the bonds that the search named, those that leave, those bound to N, O or F before the step, and a gas's. Structures were converged on r²SCAN+rVV10's own forces, to 0.045 eV/Å unless a doubt says otherwise, by our optimiser, in which a learned potential only chooses the next point. Each energy is then a single point from a fresh start, with its total moment held at a whole number. Where a closed shell on a slab had orbitals that polarise easily, or a narrow gap, a start with opposed moments was tried too, and a triplet if that won, if the gap was narrow or, in r²SCAN+rVV10, if one atom had filled and empty levels close together. A molecule with a small gap was tried at other total moments. Other methods began from r²SCAN+rVV10's moments, and on a slab kept an open shell's total. The lowest state is given, and that search can miss a lower one. The values in HSE06-D3(BJ), rev-vdW-DF2 and RPBE are such single points on r²SCAN+rVV10's structures, and not those methods' own minima or saddles. RPBE has no dispersion term, so can put a state that dispersion binds, as it does a large adsorbed molecule, far too high. Short launches in RPBE start each run, seed its spins, and print the charges of r²SCAN+rVV10's orbitals, which they then hold still. Their energies and forces, of which VASP can warn, aren't used. HSE06's exact exchange is on VASP's coarser grid (PRECFOCK = Fast), which by an estimate puts about 1% of such cases off by 0.02 to 0.05 eV, or over 10% of a small value.", "search": "Paths were searched with the potential PET-MAD (PET-MAD-S 1.6, learned from r²SCAN without spin), with D3(BJ) added. From 1 choice of reacting atoms it relaxed 179 poses with the bonds half made, tried to climb from 26 of them to saddles, and drove the bonds from 16 other starts, and found 36 paths, repeats included. 8 of the lowest paths were then tried in DFT. The record gives one that runs downhill from the gas if there is one, and otherwise the lowest, preferring those without side reactions. Each saddle has a negative curvature in DFT, and was followed down on both sides. A lower path, or another reaction altogether, may exist. Any barrier between the gas and the path's start wasn't searched for in DFT. Beside those counts, a second search from 40 new starts, with another learned potential, offered DFT two further paths. The lowest product was also sought by a second search, from new starts.", "clusters": "A value “on a cluster” is the slab's in HSE06-D3(BJ), plus the named method's less HSE06-D3(BJ)'s on H13F3Ge5O, which is cut from each structure around the reacting atoms, with H on its 9 cut bonds. A gas is its own cluster. Those runs are PySCF's, all-electron and scalar-relativistic (X2C), with density fitting and no counterpoise correction. The functionals are in x2c-TZVPPall with added diffuse functions, and the VV10 and rVV10 terms are evaluated on densities that were converged without them. Whatever the cluster leaves out, such as most of a molecule's binding by dispersion, stays the hybrid's. As a test of the cut, the change from r²SCAN+rVV10 to HSE06-D3(BJ) in the barrier differs by 0.00 eV between cluster and slab, or 0% of that value. In six steps of deposition, ωB97M-V's values on a cluster lay a mean 0.07 eV (6%) from its values on the whole slab in our DFT code, mostly binding more, and 0.19 eV (25%) for one adsorption.", "zero_point_terms": "They are harmonic, from the vibrations of 13 atoms at and around the reacting bonds, with all the others held. DFT's are from central differences of 0.03 Å, which soften the turning of an X–H, so that a free H₂'s or HF's reads up to about 200i cm⁻¹. "}, "known_errors": ["Where 17 saddles from the same search were set against experiments, mostly for small molecules on silicon and metals, r²SCAN+rVV10's energy from the gas was off by 0.38 eV on average (70% of their mean size), and too low in 16. Against seven measured activation energies of eliminations from silanes, halodisilanes and germanes in the gas, r²SCAN+rVV10 with zero-point terms was off by 0.18 eV on average (8%), and missed our mark on the changes between like reactions (0.28 eV off, or about 100% of their mean size). On those molecules ωB97M-V (7%) and CCSD(T) (5%) met our marks. The highest step of one atom's removal didn't predict the measured activation energies of eight whole etches of Si and SiO₂, and missed our mark. Three of those, all by halogens or their atoms, had a stage for which no path to a stable product was found, and the other five were off by 0.8 eV on average (about 80%). These checks, and any counts of repeated searches, are from calculations in our DFT code, another code. The quickest 26 of 28 steps that were searched afresh in both codes had the same sort of outcome, though in one a search found only a part of the path. Their r²SCAN+rVV10 barriers and other energies differed by a mean 0.018 eV (under 2%), and by at most 0.05 eV but for two reaction energies (0.13 and 0.28 eV), whose searches probably found different products. The other 2 weren't compared.", "In a random 44 steps with a whole barrier, a harder search from another seed moved that by a mean 0.04 eV (3%), and lowered no highest saddle by over 0.05 eV, but in two it found only a barrier 0.3 or 0.5 eV (5 or 48%) higher. Of eight with a partial or stray path, it lowered one by 1.05 eV (75% of those barriers' mean). Of 11 with no barrier, it gave a saddle in one. ", "Energies are electronic ones, extrapolated to no smearing, with no zero-point, thermal or entropy terms and no spin–orbit coupling. They hold for this slab and coverage, and the slab's size wasn't varied for this case."], "doubts": ["Some of these results are doubtful; see the notes after them."], "reacting_bonds": {"mechanism_searched": "The reacting Ge atom gains F, and the Ge atom from which it parts gains H. The proton goes by way of H₂O, which takes it and gives up one of its own.", "site_and_mechanism": "by a relay", "bonds_to_form": ["Ge72–F76", "O78–H77", "Ge46–H79"], "bonds_to_break": ["F76–H77", "O78–H79", "Ge72–Ge46"]}, "outcome": "One saddle was found on the path.", "values": [{"quantity": "barrier", "definition": "The energy of the saddle less that of the path's start.", "eV": {"r²SCAN+rVV10": 1.66, "HSE06-D3(BJ)": 1.88, "rev-vdW-DF2": 1.62, "RPBE": 1.87, "ωB97M-V on a cluster": 1.99}, "agreement": "The slab's 3 methods with dispersion span 0.26 eV, or 16% of r²SCAN+rVV10's value.", "zero_point_term_to_add_eV": {"r²SCAN+rVV10": -0.12}}, {"quantity": "saddle's energy from the gas", "definition": "The energy of the saddle less that of the reactants apart. It's negative where the saddle lies below the gas's level.", "eV": {"r²SCAN+rVV10": 0.63, "HSE06-D3(BJ)": 1.04, "rev-vdW-DF2": 0.73, "RPBE": 1.64, "ωB97M-V on a cluster": 1.13}, "agreement": "The slab's 3 methods with dispersion agree on the sign, and span 0.41 eV, or 65% of r²SCAN+rVV10's value. RPBE, without dispersion, has the same sign as r²SCAN+rVV10.", "zero_point_term_to_add_eV": {"r²SCAN+rVV10": 0.05}}, {"quantity": "reverse barrier", "definition": "The energy of the saddle less that of the path's end.", "eV": {"r²SCAN+rVV10": 0.99, "HSE06-D3(BJ)": 1.21, "rev-vdW-DF2": 0.93, "RPBE": 1.5, "ωB97M-V on a cluster": 1.44}, "agreement": "The slab's 3 methods with dispersion span 0.28 eV, or 28% of r²SCAN+rVV10's value.", "zero_point_term_to_add_eV": {"r²SCAN+rVV10": -0.01}}, {"quantity": "adsorption energy", "definition": "The energy of the path's start less that of the reactants apart. It's negative where the gas binds, before it reacts. Only places near the reacting sites were searched.", "eV": {"r²SCAN+rVV10": -1.03, "HSE06-D3(BJ)": -0.84, "rev-vdW-DF2": -0.89, "RPBE": -0.23, "ωB97M-V on a cluster": -0.86}, "agreement": "The slab's 3 methods with dispersion agree on the sign, and span 0.19 eV, or 18% of r²SCAN+rVV10's value. RPBE, without dispersion, has the same sign as r²SCAN+rVV10.", "zero_point_term_to_add_eV": {"r²SCAN+rVV10": 0.17}}, {"quantity": "reaction energy", "definition": "The energy of the products apart less that of the reactants apart. It's negative where the step releases energy. The surface after was relaxed from this path's end, and may not be in its lowest form.", "eV": {"r²SCAN+rVV10": 0.08, "HSE06-D3(BJ)": 0.25, "rev-vdW-DF2": 0.15, "RPBE": -0.14, "ωB97M-V on a cluster": 0.1}, "agreement": "The slab's 3 methods with dispersion agree on the sign, and span 0.17 eV. RPBE, without dispersion, has the opposite sign to r²SCAN+rVV10.", "zero_point_term_to_add_eV": {"r²SCAN+rVV10": 0.0}}, {"quantity": "reaction energy before anything leaves", "definition": "The energy of the path's end less that of the reactants apart.", "eV": {"r²SCAN+rVV10": -0.36, "HSE06-D3(BJ)": -0.17, "rev-vdW-DF2": -0.2, "RPBE": 0.14, "ωB97M-V on a cluster": -0.31}, "agreement": "The slab's 3 methods with dispersion agree on the sign, and span 0.19 eV, or 53% of r²SCAN+rVV10's value. RPBE, without dispersion, has the opposite sign to r²SCAN+rVV10.", "zero_point_term_to_add_eV": {"r²SCAN+rVV10": 0.06}}, {"quantity": "desorption energy of what leaves", "definition": "The energy of the products apart less that of the path's end. It includes the surface's relaxation afterwards, and no barrier to it was searched for.", "eV": {"r²SCAN+rVV10": 0.44, "HSE06-D3(BJ)": 0.42, "rev-vdW-DF2": 0.36, "RPBE": -0.28, "ωB97M-V on a cluster": 0.42}, "agreement": "The slab's 3 methods with dispersion agree on the sign, and span 0.08 eV, or 18% of r²SCAN+rVV10's value. RPBE, without dispersion, has the opposite sign to r²SCAN+rVV10.", "zero_point_term_to_add_eV": {"r²SCAN+rVV10": -0.06}}], "rate_constants": {"about": "log₁₀ of rates in s⁻¹ over one saddle at one site, by harmonic transition-state theory. Each takes its method's energies, and r²SCAN+rVV10's quantum vibrations of the atoms that the zero-point terms cover, with those under 50 cm⁻¹ raised to that. The spread is that of the methods with dispersion. It isn't the whole error, since tunnelling, other paths, anharmonic motion and the other atoms' entropy are left out. None is given where a barrier is too low for the theory, or from a molecule that the method binds by under 3kT. They haven't been checked against measurements, and aren't rates of growth or etching.", "tables": [{"of": "From the path's start over the saddle. The molecule can desorb instead, so this doesn't rank gases by how readily they react.", "rates": [{"celsius": 25, "log10_per_second": {"r²SCAN+rVV10": -14.1, "HSE06-D3(BJ)": -17.8, "rev-vdW-DF2": -13.4, "RPBE": null, "ωB97M-V on a cluster": -19.6}, "spread_in_decades": 6.2}, {"celsius": 250, "log10_per_second": {"r²SCAN+rVV10": -3.0, "HSE06-D3(BJ)": -5.1, "rev-vdW-DF2": -2.6, "RPBE": null, "ωB97M-V on a cluster": -6.1}, "spread_in_decades": 3.5}, {"celsius": 600, "log10_per_second": {"r²SCAN+rVV10": 3.0, "HSE06-D3(BJ)": 1.7, "rev-vdW-DF2": 3.2, "RPBE": null, "ωB97M-V on a cluster": 1.1}, "spread_in_decades": 2.1}]}, {"of": "Backwards from the path's end over the saddle. The molecule can desorb instead, so this doesn't rank gases by how readily they react.", "rates": [{"celsius": 25, "log10_per_second": {"r²SCAN+rVV10": -6.0, "HSE06-D3(BJ)": -9.7, "rev-vdW-DF2": -5.0, "RPBE": null, "ωB97M-V on a cluster": -13.5}, "spread_in_decades": 8.5}, {"celsius": 250, "log10_per_second": {"r²SCAN+rVV10": 0.7, "HSE06-D3(BJ)": -1.4, "rev-vdW-DF2": 1.3, "RPBE": null, "ωB97M-V on a cluster": -3.5}, "spread_in_decades": 4.8}, {"celsius": 600, "log10_per_second": {"r²SCAN+rVV10": 4.3, "HSE06-D3(BJ)": 3.1, "rev-vdW-DF2": 4.7, "RPBE": null, "ωB97M-V on a cluster": 1.8}, "spread_in_decades": 2.9}]}]}, "notes": ["A separate search over sites and conformers found no product of this equation alone that lies more than 0.05 eV below this path's."], "states": {"about": "All of these are r²SCAN+rVV10's, unless a key names another method. An atom's number is its place in the cell, and a bonded neighbour is any atom within about 1.3 times the sum of the covalent radii, which at a saddle can be a mere contact. Energies count from the surface before the step, with any arriving gas far away. An imaginary wavenumber is from DFT's curvature along a direction that the optimiser's model gave, so its size is roughly a lower limit. Stiff vibrations are the harmonic ones above 1300 cm⁻¹, of the atoms around the reacting bonds alone. A slab's gap and edges are those of the whole thin slab at its k-points, surface states and underside included, so they aren't the material's own. Those points omit Γ, so they can overstate even the slab's gap, and serve only to compare states. Where a molecule has no bound empty level, its LUMO is a state of its box. The dipole is the whole cell's, and is positive where its positive end is on top. Bader's charges are left out where their basins were doubtful, and on a slab with covalent bonds between like atoms, where their signs can mislead. Hirshfeld's are on another scale, and are usually several times smaller. ", "in_order": [{"state": "the surface before the step", "is": "a minimum", "lengths_Å": {"Ge72–Ge46": 2.42}, "stiff_vibrations_per_cm": [2102], "bonded_neighbours_Å": {"Ge46": "Ge72 2.42, Ge40 2.44, Ge37 2.44, Ge39 2.44", "Ge72": "H73 1.53, F74 1.75, F75 1.75, Ge46 2.42"}, "hirshfeld_charges_e": {"Ge46": 0.0, "Ge72": 0.42}, "gap_eV": {"r²SCAN+rVV10": 1.48, "HSE06-D3(BJ)": 1.82}, "band_edges_from_the_vacuum_eV": {"r²SCAN+rVV10": {"highest_filled": -5.08, "lowest_empty": -3.6}, "HSE06-D3(BJ)": {"highest_filled": -5.27, "lowest_empty": -3.45}}, "dipole_e_Å": -0.27}, {"state": "the first arriving gas", "is": "a molecule of HF", "lengths_Å": {"F76–H77": 0.92}, "stiff_vibrations_per_cm": [4055], "bonded_neighbours_Å": {"F76": "H77 0.92", "H77": "F76 0.92"}, "hirshfeld_charges_e": {"F76": -0.22, "H77": 0.22}, "homo_lumo_gap_eV": {"r²SCAN+rVV10": 9.72, "HSE06-D3(BJ)": 10.73}}, {"state": "the second arriving gas", "is": "a molecule of H₂O", "lengths_Å": {"O78–H79": 0.96}, "stiff_vibrations_per_cm": [1629, 3778, 3882], "bonded_neighbours_Å": {"O78": "H79 0.96, H80 0.96", "H79": "O78 0.96"}, "hirshfeld_charges_e": {"O78": -0.31, "H79": 0.15}, "homo_lumo_gap_eV": {"r²SCAN+rVV10": 7.19, "HSE06-D3(BJ)": 7.95}}, {"state": "the path's start", "is": "a minimum", "energy_eV": -1.03, "lengths_Å": {"Ge72–F76": 2.55, "O78–H77": 1.48, "Ge46–H79": 5.05, "F76–H77": 0.99, "O78–H79": 0.96, "Ge72–Ge46": 2.42}, "stiff_vibrations_per_cm": [1612, 2132, 2727, 3584, 3791], "bonded_neighbours_Å": {"Ge46": "Ge72 2.42, Ge37 2.44, Ge39 2.44, Ge40 2.45", "Ge72": "H73 1.53, F75 1.77, F74 1.78, Ge46 2.42", "F76": "H77 0.99", "H77": "F76 0.99", "O78": "H79 0.96, H80 0.98", "H79": "O78 0.96"}, "hirshfeld_charges_e": {"Ge46": 0.01, "Ge72": 0.41, "F76": -0.2, "H77": 0.12, "O78": -0.21, "H79": 0.17}, "gap_eV": {"r²SCAN+rVV10": 1.48, "HSE06-D3(BJ)": 1.82}, "dipole_e_Å": -0.21}, {"state": "the saddle", "is": "a saddle", "energy_eV": 0.63, "lengths_Å": {"Ge72–F76": 1.81, "O78–H77": 0.98, "Ge46–H79": 1.82, "F76–H77": 3.31, "O78–H79": 1.36, "Ge72–Ge46": 2.65}, "angles_deg": {"H77–F76–Ge72": 83, "Ge46–Ge72–F76": 81, "F76–H77–O78": 80, "H79–O78–H77": 106, "O78–H79–Ge46": 160, "Ge72–Ge46–H79": 54}, "imaginary_wavenumber_per_cm": 886, "stiff_vibrations_per_cm": [1576, 2171, 3326, 3577], "bonded_neighbours_Å": {"Ge46": "H79 1.82, Ge39 2.45, Ge37 2.45, Ge40 2.48, Ge72 2.65", "Ge72": "H73 1.52, F74 1.78, F75 1.81, F76 1.81, Ge46 2.65", "F76": "Ge72 1.81", "H77": "O78 0.98", "O78": "H77 0.98, H80 0.99", "H79": "Ge46 1.82"}, "hirshfeld_charges_e": {"Ge46": 0.01, "Ge72": 0.45, "F76": -0.26, "H77": 0.16, "O78": -0.14, "H79": 0.04}, "gap_eV": {"r²SCAN+rVV10": 1.5, "HSE06-D3(BJ)": 1.83}, "dipole_e_Å": -0.23}, {"state": "the path's end", "is": "a minimum", "energy_eV": -0.36, "lengths_Å": {"Ge72–F76": 1.71, "O78–H77": 0.96, "Ge46–H79": 1.54, "F76–H77": 5.06, "O78–H79": 2.85, "Ge72–Ge46": 4.25}, "stiff_vibrations_per_cm": [1618, 2059, 2249, 3718, 3814], "bonded_neighbours_Å": {"Ge46": "H79 1.54, Ge40 2.44, Ge37 2.44, Ge39 2.44", "Ge72": "H73 1.51, F76 1.71, F75 1.71, F74 1.72", "F76": "Ge72 1.71", "H77": "O78 0.96", "O78": "H80 0.96, H77 0.96", "H79": "Ge46 1.54"}, "hirshfeld_charges_e": {"Ge46": 0.05, "Ge72": 0.67, "F76": -0.19, "H77": 0.12, "O78": -0.3, "H79": -0.07}, "gap_eV": {"r²SCAN+rVV10": 1.49, "HSE06-D3(BJ)": 1.82}, "dipole_e_Å": 0.32}, {"state": "the surface after the step", "is": "a minimum", "lengths_Å": {"Ge46–H79": 1.54}, "stiff_vibrations_per_cm": [2037], "bonded_neighbours_Å": {"Ge46": "H79 1.54, Ge39 2.44, Ge40 2.44, Ge37 2.44", "H79": "Ge46 1.54"}, "hirshfeld_charges_e": {"Ge46": 0.05, "H79": -0.06}, "gap_eV": {"r²SCAN+rVV10": 1.49, "HSE06-D3(BJ)": 1.82}, "band_edges_from_the_vacuum_eV": {"r²SCAN+rVV10": {"highest_filled": -4.69, "lowest_empty": -3.2}, "HSE06-D3(BJ)": {"highest_filled": -4.87, "lowest_empty": -3.05}}, "dipole_e_Å": 0.0}, {"state": "the first leaving gas", "is": "a molecule of GeHF₃", "lengths_Å": {"Ge72–F76": 1.71}, "stiff_vibrations_per_cm": [2243], "bonded_neighbours_Å": {"Ge72": "H73 1.51, F74 1.71, F75 1.71, F76 1.71", "F76": "Ge72 1.71"}, "hirshfeld_charges_e": {"Ge72": 0.67, "F76": -0.23}, "homo_lumo_gap_eV": {"r²SCAN+rVV10": 8.55, "HSE06-D3(BJ)": 9.74}}, {"state": "the second leaving gas", "is": "a molecule of H₂O", "lengths_Å": {"O78–H77": 0.96}, "stiff_vibrations_per_cm": [1635, 3784, 3888], "bonded_neighbours_Å": {"H77": "O78 0.96", "O78": "H77 0.96, H80 0.96"}, "hirshfeld_charges_e": {"H77": 0.15, "O78": -0.31}, "homo_lumo_gap_eV": {"r²SCAN+rVV10": 7.19, "HSE06-D3(BJ)": 7.96}}]}, "structures": {"about": "Positions in Å of the reacting groups and the atoms that hold them, with the vacuum along +z. The minima and saddles are r²SCAN+rVV10's. The slab is periodic in its plane, so two bonded atoms may be printed a cell apart.", "the path's start": "Ge37 1.98 8.09 14.11; Ge39 4.01 4.60 14.07; Ge40 6.02 8.08 14.05; Ge46 4.00 6.93 14.81; Ge72 4.39 6.70 17.20; H73 4.53 7.70 18.34; F74 3.54 5.29 17.84; F75 5.99 5.94 17.14; F76 2.05 7.66 17.53; H77 1.52 6.91 17.90; O78 0.98 5.64 18.43; H79 0.34 5.23 17.84; H80 1.81 5.14 18.32", "the saddle": "Ge37 2.02 8.12 14.06; Ge39 4.03 4.58 14.07; Ge40 6.03 8.09 14.10; Ge46 3.99 6.90 14.87; Ge72 4.95 7.46 17.27; H73 6.23 8.25 17.52; F74 4.15 6.98 18.78; F75 5.69 5.83 17.06; F76 3.83 8.88 17.08; H77 1.50 6.54 17.21; O78 2.30 5.99 17.34; H79 3.21 6.47 16.46; H80 2.75 6.30 18.17", "the path's end": "Ge37 2.01 8.08 14.04; Ge39 4.00 4.61 14.10; Ge40 6.00 8.09 14.09; Ge46 4.00 6.93 14.85; Ge72 5.93 6.85 18.63; H73 6.98 6.75 19.71; F74 4.34 6.77 19.27; F75 6.02 5.58 17.49; F76 5.99 8.33 17.78; H77 1.38 6.27 17.47; O78 1.95 5.60 17.89; H79 3.94 6.99 16.39; H80 2.65 6.11 18.32"}, "notes_on_the_results": {"doubts": ["Another proposed path, which might be lower, came to nothing in DFT. It reacted in another way first."]}, "run_times": ["relaxations with the learned potential PET-MAD and D3(BJ) (75 atoms): 61 s on 8 vCPUs (AMD EPYC).", "search for the step's paths with the learned potential PET-MAD and D3(BJ) (80 atoms): 2,121 s on 16 vCPUs (Intel Xeon).", "starts for a second search with the learned potential PET-MAD and D3(BJ) (80 atoms): 196 s on 8 vCPUs (Intel Xeon).", "searches for saddles and their ends with a learned potential, and not DFT (80 atoms): 248 s on one shared H100.", "single points on a second search's paths with the learned potential PET-MAD and D3(BJ) (80 atoms): 115 s on 4 vCPUs (Intel Xeon).", "search for the lowest product with the learned potential PET-MAD and D3(BJ), 2 runs (77 to 80 atoms): 83 to 100 s each on 16 vCPUs (AMD EPYC).", "first guesses at the step's saddles with the learned potential PET-MAD and D3(BJ) (77 atoms): 217 s on 16 vCPUs (AMD EPYC).", "relaxations with a learned potential, and not DFT (72 atoms): 11 s on one shared H100.", "checks of the proposed structures with the learned potential PET-MAD and D3(BJ) (77 atoms): 27 s on 8 vCPUs (AMD EPYC).", "single points of a molecule or a capped cluster in HSE06-D3(BJ), ωB97M-V, r²SCAN+rVV10, in a triple-zeta basis, in PySCF, 4 runs (17 to 22 atoms): 123 to 270 s each on 16 vCPUs (AMD EPYC).", "single points of a molecule or a capped cluster in HSE06-D3(BJ), ωB97M-V, r²SCAN+rVV10, in a triple-zeta basis, in PySCF, 5 runs (2 to 14 atoms): 10 to 83 s each on 8 vCPUs (AMD EPYC)."]}